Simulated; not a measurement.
{"material": "β-Ga₂O₃/β-Al₀.₂₅Ga₁.₇₅O₃ on β-Al₀.₂₅Ga₁.₇₅O₃(−201)", "family": "junctions of β-Ga₂O₃'s alloys", "design": {"substrate": "beta-Al0.25Ga1.75O3", "face": "-201", "first": "beta-Ga2O3", "second": "beta-Al0.25Ga1.75O3"}, "junction": "β-Ga₂O₃/β-Al₀.₂₅Ga₁.₇₅O₃ on β-Al₀.₂₅Ga₁.₇₅O₃(−201)", "structure": "β-gallia", "substrate": "β-Al₀.₂₅Ga₁.₇₅O₃", "face": "(−201)", "method": {"program": "dft", "version": "0.2.0 for most permittivities and relaxations of superlattices", "settings": "PAW at 520 eV. Each layer is relaxed in r²SCAN as a strained bulk crystal. Its band edges are those of a dielectric-dependent hybrid, which is PBE0 with its share of exact exchange set once to the inverse of the layer's electronic permittivity in r²SCAN. r²SCAN adds the shifts from a finer k-mesh and from spin–orbit coupling. The potentials at the atoms of an r²SCAN superlattice line up the two layers, whose middles are held while the interfaces relax, and the barriers are the mean of its two interfaces'."}, "check_against_measurements": {"summary": "The barrier for electrons was compared with 10 measured junctions of β-(Al,Ga)₂O₃ on β-Ga₂O₃ (Bhuiyan et al., 2020, 2021 and 2023; Wakabayashi et al., 2018), each a valence offset from photoemission plus measured gaps, with up to 52% Al, which was rounded to eighths. Its mean error was 0.07 eV in a value and 0.12 eV in a change between two junctions, but nine of the ten come from one laboratory and are uncertain by 0.15 to 0.2 eV, and four are on (100), which isn't offered here since its calculated value depends by up to 0.2 eV on where the alloy's cell is cut. The barrier for holes, on which the type of alignment rests, failed its check, and the face's effect, alloys with In or more Al, other substrates and the gaps are unchecked.", "properties": {"barrier for electrons": {"bar": "met", "least_change_taken_as_resolved": "0.2 eV"}}, "failed": {"barrier for holes": "an error in a change of 0.133 eV, against a bar of 0.06 and 0.125 for predicting no change"}}, "warnings": "An alloy is one small ordered cell, the interfaces are undoped, and the atoms don't vibrate. Whether a layer could be grown, or would relax its strain, separate or take another structure, is untested.", "definitions": "The barrier for electrons is the second layer's conduction edge less the first's, and that for holes is the first's valence edge less the second's. Of the four methods, the last is the result, and the only one that the check against measurements speaks of. The substrate only sets the lattice in the plane. Strain is positive under tension, against a lattice that in an alloy is interpolated linearly between calculated ones.", "barriers_from_the_first_layer_into_the_second_eV": {"r²SCAN": {"electrons": 0.177, "holes": -0.041}, "HSE06": {"electrons": 0.165, "holes": -0.05}, "dielectric-dependent hybrid": {"electrons": 0.192, "holes": -0.004}, "that hybrid with spin–orbit coupling": {"electrons": 0.192, "holes": -0.004}}, "calculated_alignment": "between straddling and staggered, as one barrier is under 0.1 eV", "layers": [{"material": "β-Ga₂O₃", "is_an_ordered_model_of_an_alloy": false, "strains_along_the_cell_vectors_in_the_plane_percent": [-0.47, -0.53], "principal_strains_in_the_plane_percent": [-0.53, -0.47], "strain_along_the_growth_percent": 0.39, "mean_bonds_A": {"Ga–O": 1.993, "Ga–O in tetrahedra": 1.842}, "electronic_permittivity_r2scan": 3.76, "share_of_exact_exchange": 0.266, "orbitals_of_the_edges_r2scan": {"valence": {"O 2p": 0.986, "Ga 3d": 0.007}, "conduction": {"O 2s": 0.32, "O 2p": 0.009, "Ga 4s": 0.658, "Ga 4p": 0.013}}, "gap_eV": {"r²SCAN": 3.064, "HSE06": 4.227, "dielectric-dependent hybrid": 5.117, "that hybrid with spin–orbit coupling": 5.118}, "structure_before_relaxing_A": {"symbols": ["O", "O", "O", "O", "O", "O", "O", "O", "O", "O", "O", "O", "Ga", "Ga", "Ga", "Ga", "Ga", "Ga", "Ga", "Ga"], "cell": [[14.667511, 0.0, 0.0], [0.0, 3.023, 0.0], [3.436905, 0.0, 4.704784]], "positions": [[3.283288, 0.0, 1.020938], [10.617044, 1.5115, 1.020938], [13.003491, 0.0, 1.035052], [5.669735, 1.5115, 1.035052], [8.185865, 0.0, 1.246768], [15.519621, 1.5115, 1.246768], [9.918551, 0.0, 3.458016], [2.584795, 1.5115, 3.458016], [5.100925, 0.0, 3.669731], [12.434681, 1.5115, 3.669731], [14.821129, 0.0, 3.683846], [7.487373, 1.5115, 3.683846], [5.007575, 0.0, 0.028229], [12.341331, 1.5115, 0.028229], [13.096841, 0.0, 4.676555], [5.763085, 1.5115, 4.676555], [14.670644, 0.0, 1.811342], [7.336888, 1.5115, 1.811342], [3.433773, 0.0, 2.893442], [10.767528, 1.5115, 2.893442]]}, "structure_after_relaxing_A": {"symbols": ["O", "O", "O", "O", "O", "O", "O", "O", "O", "O", "O", "O", "Ga", "Ga", "Ga", "Ga", "Ga", "Ga", "Ga", "Ga"], "cell": [[14.667511, 0.0, 0.0], [0.0, 3.023, 0.0], [3.411629, 0.0, 4.708847]], "positions": [[3.278604, 0.0, 1.019244], [10.61236, 1.5115, 1.019244], [13.001489, 0.0, 1.038596], [5.667734, 1.5115, 1.038596], [8.178199, 0.0, 1.242697], [15.511955, 1.5115, 1.242697], [9.900941, 0.0, 3.466151], [2.567186, 1.5115, 3.466151], [5.077651, -0.0, 3.670251], [12.411407, 1.5115, 3.670251], [14.800536, 0.0, 3.689603], [7.466781, 1.5115, 3.689603], [5.018521, 0.0, 0.01266], [12.352277, 1.5115, 0.01266], [13.060619, 0.0, 4.696187], [5.726863, 1.5115, 4.696187], [14.653592, 0.0, 1.829856], [7.319836, 1.5115, 1.829856], [3.425548, 0.0, 2.878992], [10.759304, 1.5115, 2.878992]]}}, {"material": "β-Al₀.₂₅Ga₁.₇₅O₃", "is_an_ordered_model_of_an_alloy": true, "strains_along_the_cell_vectors_in_the_plane_percent": [0.0, 0.0], "principal_strains_in_the_plane_percent": [0.0, 0.0], "strain_along_the_growth_percent": -0.02, "mean_bonds_A": {"Al–O": 1.944, "Ga–O": 1.994, "Ga–O in tetrahedra": 1.844}, "electronic_permittivity_r2scan": 3.66, "share_of_exact_exchange": 0.273, "orbitals_of_the_edges_r2scan": {"valence": {"O 2p": 0.985, "Ga 4p": 0.006, "Ga 3d": 0.006}, "conduction": {"O 2s": 0.314, "O 2p": 0.026, "Al 3s": 0.04, "Ga 4s": 0.607, "Ga 4p": 0.013}}, "gap_eV": {"r²SCAN": 3.2, "HSE06": 4.341, "dielectric-dependent hybrid": 5.305, "that hybrid with spin–orbit coupling": 5.306}, "structure_before_relaxing_A": {"symbols": ["O", "O", "O", "O", "O", "O", "O", "O", "O", "O", "O", "O", "Al", "Ga", "Ga", "Ga", "Ga", "Ga", "Ga", "Ga"], "cell": [[14.667511, 0.0, 0.0], [0.0, 3.023, 0.0], [3.412467, 0.0, 4.671327]], "positions": [[3.277985, 0.0, 1.013678], [10.61174, 1.5115, 1.013678], [12.998115, 0.0, 1.027692], [5.664359, 1.5115, 1.027692], [8.179389, 0.0, 1.237902], [15.513145, 1.5115, 1.237902], [9.900589, 0.0, 3.433425], [2.566833, 1.5115, 3.433425], [5.081864, 0.0, 3.643635], [12.415619, 1.5115, 3.643635], [14.801993, 0.0, 3.657649], [7.468238, 1.5115, 3.657649], [5.007429, 0.0, 0.028028], [12.341184, 1.5115, 0.028028], [13.07255, 0.0, 4.643299], [5.738794, 1.5115, 4.643299], [14.661235, 0.0, 1.798461], [7.327479, 1.5115, 1.798461], [3.418743, 0.0, 2.872866], [10.752499, 1.5115, 2.872866]]}, "structure_after_relaxing_A": {"symbols": ["O", "O", "O", "O", "O", "O", "O", "O", "O", "O", "O", "O", "Al", "Ga", "Ga", "Ga", "Ga", "Ga", "Ga", "Ga"], "cell": [[14.667511, 0.0, 0.0], [0.0, 3.023, 0.0], [3.418365, 0.0, 4.670332]], "positions": [[3.348426, 0.0, 0.992614], [10.602073, 1.5115, 1.027142], [13.016081, 0.0, 1.026206], [5.652694, 1.5115, 0.965812], [8.155614, -0.0, 1.240711], [15.542007, 1.5115, 1.22541], [9.848646, -0.0, 3.478778], [2.58586, 1.5115, 3.43336], [5.116913, 0.0, 3.625175], [12.385878, 1.5115, 3.645268], [14.798627, 0.0, 3.661733], [7.510431, 1.5115, 3.672366], [5.010356, -0.0, 0.008411], [12.346613, 1.5115, 0.019455], [13.047528, -0.0, 4.664963], [5.772477, 1.5115, 4.653606], [14.671639, 0.0, 1.803417], [7.281745, 1.5115, 1.811604], [3.452459, 0.0, 2.855527], [10.712692, 1.5115, 2.891764]]}}], "superlattice": {"thicknesses_A": {"β-Al₀.₂₅Ga₁.₇₅O₃": 14.0, "β-Ga₂O₃": 14.1}, "atoms_held": [1, 4, 7, 10, 13, 16, 19, 22, 25, 28, 31, 34, 37, 40, 43, 46, 49, 52, 55, 58, 61, 64, 67, 70, 73, 76, 79, 82, 85, 88, 91, 94, 97, 100, 103, 106, 109, 112, 115, 118], "structure_before_relaxing_A": {"symbols": ["O", "O", "O", "O", "O", "O", "O", "O", "O", "O", "O", "O", "O", "O", "O", "O", "O", "O", "O", "O", "O", "O", "O", "O", "O", "O", "O", "O", "O", "O", "O", "O", "O", "O", "O", "O", "Al", "Al", "Al", "Ga", "Ga", "Ga", "Ga", "Ga", "Ga", "Ga", "Ga", "Ga", "Ga", "Ga", "Ga", "Ga", "Ga", "Ga", "Ga", "Ga", "Ga", "Ga", "Ga", "Ga", "O", "O", "O", "O", "O", "O", "O", "O", "O", "O", "O", "O", "O", "O", "O", "O", "O", "O", "O", "O", "O", "O", "O", "O", "O", "O", "O", "O", "O", "O", "O", "O", "O", "O", "O", "O", "Ga", "Ga", "Ga", "Ga", "Ga", "Ga", "Ga", "Ga", "Ga", "Ga", "Ga", "Ga", "Ga", "Ga", "Ga", "Ga", "Ga", "Ga", "Ga", "Ga", "Ga", "Ga", "Ga", "Ga"], "cell": [[14.667511, 0.0, 0.0], [0.0, 3.023, 0.0], [5.822471, 0.0, 28.137537]], "positions": [[3.348426, 0.0, 0.992614], [6.766791, 0.0, 5.662946], [10.185156, 0.0, 10.333278], [10.602073, 1.5115, 1.027142], [14.020438, 1.5115, 5.697474], [2.771292, 1.5115, 10.367806], [13.016081, 0.0, 1.026206], [1.766935, 0.0, 5.696538], [5.1853, 0.0, 10.36687], [5.652694, 1.5115, 0.965812], [9.071059, 1.5115, 5.636144], [12.489424, 1.5115, 10.306476], [8.155614, 0.0, 1.240711], [11.573979, 0.0, 5.911043], [14.992344, 0.0, 10.581375], [0.874496, 1.5115, 1.22541], [4.292861, 1.5115, 5.895742], [7.711226, 1.5115, 10.566074], [9.848646, 0.0, 3.478778], [13.267011, 0.0, 8.14911], [16.685376, 0.0, 12.819442], [2.58586, 1.5115, 3.43336], [6.004225, 1.5115, 8.103692], [9.42259, 1.5115, 12.774024], [5.116913, 0.0, 3.625175], [8.535278, 0.0, 8.295507], [11.953643, 0.0, 12.965839], [12.385878, 1.5115, 3.645268], [15.804243, 1.5115, 8.3156], [4.555097, 1.5115, 12.985932], [14.798627, 0.0, 3.661733], [3.549481, 0.0, 8.332065], [6.967846, 0.0, 13.002397], [7.510431, 1.5115, 3.672366], [10.928796, 1.5115, 8.342698], [14.347161, 1.5115, 13.01303], [5.010356, 0.0, 0.008411], [8.428721, 0.0, 4.678743], [11.847086, 0.0, 9.349075], [12.346613, 1.5115, 0.019455], [1.097467, 1.5115, 4.689787], [4.515832, 1.5115, 9.360119], [13.047528, 0.0, 4.664963], [16.465893, 0.0, 9.335295], [5.216747, 0.0, 14.005627], [5.772477, 1.5115, 4.653606], [9.190842, 1.5115, 9.323938], [12.609207, 1.5115, 13.99427], [14.671639, 0.0, 1.803417], [3.422493, 0.0, 6.473749], [6.840858, 0.0, 11.144081], [7.281745, 1.5115, 1.811604], [10.70011, 1.5115, 6.481936], [14.118475, 1.5115, 11.152268], [3.452459, 0.0, 2.855527], [6.870824, 0.0, 7.525859], [10.289189, 0.0, 12.196191], [10.712692, 1.5115, 2.891764], [14.131057, 1.5115, 7.562096], [2.881911, 1.5115, 12.232428], [13.533699, 0.0, 15.03024], [16.945328, 0.0, 19.739087], [5.689446, 0.0, 24.447934], [6.199944, 1.5115, 15.03024], [9.611573, 1.5115, 19.739087], [13.023202, 1.5115, 24.447934], [8.589073, 0.0, 15.049592], [12.000702, 0.0, 19.758439], [15.412331, 0.0, 24.467286], [15.922829, 1.5115, 15.049592], [4.666947, 1.5115, 19.758439], [8.078576, 1.5115, 24.467286], [3.765783, 0.0, 15.253693], [7.177412, 0.0, 19.96254], [10.589041, 0.0, 24.671387], [11.099539, 1.5115, 15.253693], [14.511168, 1.5115, 19.96254], [17.922797, 1.5115, 24.671387], [5.488525, 0.0, 17.477147], [8.900154, 0.0, 22.185994], [12.311783, 0.0, 26.894841], [12.822281, 1.5115, 17.477147], [16.23391, 1.5115, 22.185994], [19.645539, 1.5115, 26.894841], [15.332746, 0.0, 17.681247], [18.744375, 0.0, 22.390094], [7.488493, 0.0, 27.098941], [7.998991, 1.5115, 17.681247], [11.41062, 1.5115, 22.390094], [14.822249, 1.5115, 27.098941], [10.38812, 0.0, 17.700599], [13.799749, 0.0, 22.409446], [17.211378, 0.0, 27.118293], [17.721876, 1.5115, 17.700599], [6.465994, 1.5115, 22.409446], [9.877623, 1.5115, 27.118293], [15.273616, 0.0, 14.023656], [4.017734, 0.0, 18.732503], [7.429363, 0.0, 23.44135], [7.939861, 1.5115, 14.023656], [11.35149, 1.5115, 18.732503], [14.763119, 1.5115, 23.44135], [8.648203, 0.0, 18.707183], [12.059832, 0.0, 23.41603], [15.471461, 0.0, 28.124877], [15.981958, 1.5115, 18.707183], [19.393587, 1.5115, 23.41603], [8.137705, 1.5115, 28.124877], [10.241176, 0.0, 15.840852], [13.652805, 0.0, 20.549699], [17.064434, 0.0, 25.258546], [17.574931, 1.5115, 15.840852], [6.319049, 1.5115, 20.549699], [9.730678, 1.5115, 25.258546], [13.680643, 0.0, 16.889988], [17.092272, 0.0, 21.598835], [5.83639, 0.0, 26.307682], [6.346888, 1.5115, 16.889988], [9.758517, 1.5115, 21.598835], [13.170146, 1.5115, 26.307682]]}, "structure_after_relaxing_A": {"symbols": ["O", "O", "O", "O", "O", "O", "O", "O", "O", "O", "O", "O", "O", "O", "O", "O", "O", "O", "O", "O", "O", "O", "O", "O", "O", "O", "O", "O", "O", "O", "O", "O", "O", "O", "O", "O", "Al", "Al", "Al", "Ga", "Ga", "Ga", "Ga", "Ga", "Ga", "Ga", "Ga", "Ga", "Ga", "Ga", "Ga", "Ga", "Ga", "Ga", "Ga", "Ga", "Ga", "Ga", "Ga", "Ga", "O", "O", "O", "O", "O", "O", "O", "O", "O", "O", "O", "O", "O", "O", "O", "O", "O", "O", "O", "O", "O", "O", "O", "O", "O", "O", "O", "O", "O", "O", "O", "O", "O", "O", "O", "O", "Ga", "Ga", "Ga", "Ga", "Ga", "Ga", "Ga", "Ga", "Ga", "Ga", "Ga", "Ga", "Ga", "Ga", "Ga", "Ga", "Ga", "Ga", "Ga", "Ga", "Ga", "Ga", "Ga", "Ga"], "cell": [[14.667511, 0.0, 0.0], [0.0, 3.023, 0.0], [5.822471, 0.0, 28.137537]], "positions": [[3.35219, 0.0, 0.978393], [6.766791, 0.0, 5.662946], [10.182727, 0.0, 10.332291], [10.59946, 1.5115, 1.020437], [14.020438, 1.5115, 5.697474], [2.777243, 1.5115, 10.35518], [13.01334, 0.0, 1.021858], [1.766935, 0.0, 5.696538], [5.182643, 0.0, 10.36933], [5.660567, 1.5115, 0.952749], [9.071059, 1.5115, 5.636144], [12.48545, 1.5115, 10.302372], [8.157899, 0.0, 1.233697], [11.573979, 0.0, 5.911043], [14.995266, 0.0, 10.585804], [0.876773, 1.5115, 1.22219], [4.292861, 1.5115, 5.895742], [7.708427, 1.5115, 10.562636], [9.847745, 0.0, 3.476333], [13.267011, 0.0, 8.14911], [16.74096, 0.0, 12.794145], [2.586129, 1.5115, 3.428657], [6.004225, 1.5115, 8.103692], [9.414467, 1.5115, 12.771322], [5.113495, 0.0, 3.620377], [8.535278, 0.0, 8.295507], [11.930355, 0.0, 12.979867], [12.383, 1.5115, 3.644391], [15.804243, 1.5115, 8.3156], [4.587349, 1.5115, 12.986], [14.797754, 0.0, 3.658873], [3.549481, 0.0, 8.332065], [6.980208, 0.0, 13.001711], [7.508905, 1.5115, 3.669212], [10.928796, 1.5115, 8.342698], [14.299552, 1.5115, 13.004752], [5.018843, 0.0, -0.002381], [8.428721, 0.0, 4.678743], [11.844153, 0.0, 9.345868], [12.343865, 1.5115, 0.011434], [1.097467, 1.5115, 4.689787], [4.517694, 1.5115, 9.353333], [13.046788, 0.0, 4.661502], [16.465893, 0.0, 9.335295], [5.236795, 0.0, 14.010136], [5.77, 1.5115, 4.648369], [9.190842, 1.5115, 9.323938], [12.573015, 1.5115, 14.015231], [14.670972, 0.0, 1.79707], [3.422493, 0.0, 6.473749], [6.840343, 0.0, 11.145317], [7.285842, 1.5115, 1.806052], [10.70011, 1.5115, 6.481936], [14.113134, 1.5115, 11.144198], [3.44971, 0.0, 2.843593], [6.870824, 0.0, 7.525859], [10.279786, 0.0, 12.195172], [10.711327, 1.5115, 2.885422], [14.131057, 1.5115, 7.562096], [2.928099, 1.5115, 12.211586], [13.529107, 0.0, 15.043793], [16.945328, 0.0, 19.739087], [5.691983, 0.0, 24.448887], [6.202165, 1.5115, 15.037196], [9.611573, 1.5115, 19.739087], [13.016925, 1.5115, 24.460826], [8.591313, 0.0, 15.053367], [12.000702, 0.0, 19.758439], [15.415261, 0.0, 24.464292], [15.914684, 1.5115, 15.061167], [4.666947, 1.5115, 19.758439], [8.082069, 1.5115, 24.471004], [3.763028, 0.0, 15.26131], [7.177412, 0.0, 19.96254], [10.584664, 0.0, 24.665807], [11.095827, 1.5115, 15.257284], [14.511168, 1.5115, 19.96254], [17.925769, 1.5115, 24.675144], [5.490048, 0.0, 17.480226], [8.900154, 0.0, 22.185994], [12.25562, 0.0, 26.919986], [12.821785, 1.5115, 17.480943], [16.23391, 1.5115, 22.185994], [19.652717, 1.5115, 26.896994], [15.335576, 0.0, 17.685076], [18.744375, 0.0, 22.390094], [7.510102, 0.0, 27.085648], [8.002052, 1.5115, 17.681849], [11.41062, 1.5115, 22.390094], [14.789251, 1.5115, 27.099341], [10.388802, 0.0, 17.703382], [13.799749, 0.0, 22.409446], [17.197949, 0.0, 27.118823], [17.722678, 1.5115, 17.703396], [6.465994, 1.5115, 22.409446], [9.923625, 1.5115, 27.12613], [15.264457, 0.0, 14.033651], [4.017734, 0.0, 18.732503], [7.432059, 0.0, 23.444115], [7.942084, 1.5115, 14.031243], [11.35149, 1.5115, 18.732503], [14.761518, 1.5115, 23.447821], [8.64879, 0.0, 18.710601], [12.059832, 0.0, 23.41603], [15.450776, 0.0, 28.121156], [15.984183, 1.5115, 18.711585], [19.393587, 1.5115, 23.41603], [8.172274, 1.5115, 28.104329], [10.240572, 0.0, 15.847464], [13.652805, 0.0, 20.549699], [17.064608, 0.0, 25.257218], [17.569325, 1.5115, 15.845638], [6.319049, 1.5115, 20.549699], [9.735321, 1.5115, 25.265673], [13.682976, 0.0, 16.90096], [17.092272, 0.0, 21.598835], [5.844907, 0.0, 26.308537], [6.348229, 1.5115, 16.896467], [9.758517, 1.5115, 21.598835], [13.123661, 1.5115, 26.328709]]}}, "run_times": ["r²SCAN relaxation of a strained layer in the DFT code, 2 runs (20 atoms): 17 to 23 s each on 16 vCPUs (AMD EPYC).", "r²SCAN bands and permittivity of a strained layer in the DFT code, 2 runs (20 atoms): 167 to 170 s each on 16 vCPUs (AMD EPYC).", "r²SCAN, HSE06, dielectric-dependent hybrid and spin–orbit levels of a strained layer in the DFT code, 2 runs (20 atoms): 42 to 83 s each on 16 vCPUs (AMD EPYC).", "r²SCAN relaxation of the superlattice (120 atoms): 258 s on 16 vCPUs (AMD EPYC)."]}